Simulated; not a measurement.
{"formula": "Y2RhAl", "space_group": "P2_1/m", "property": "relaxed structure and formation energy", "method": {"name": "r²SCAN", "program": "dft", "known_error": "On alloys and other crystals with few anions or none in our tests, it missed measured formation enthalpies by 0.05 eV per atom and volumes by 1.5% on average. Its competing phases and elements may have used any of our builds. Put on one zero, their energies agreed within 0.13 meV per atom in nine of ten, but about one magnetic run in fifty ended in another state."}, "notes": ["A learned potential took the relaxation's first steps, and DFT finished it. No distortion of lower symmetry was looked for, except any that an order of spins or orbitals brings, so the crystal may be unstable against one.", "The hull is built from a list of measured and predicted phases of these elements, in the same method. Most of those were relaxed by a learned potential and then loosely by DFT, which in a few left the potential's cell as it was.", "In our tests the cohesive energies of 22 transition metals missed by 0.4 eV per atom on average, and a compound carries its elements' errors in proportion.", "The states at the Fermi level are averaged over about 0.1 eV.", "A label such as Y1 counts that element's sites, in the structure's order.", "The formation energy is relative to hcp Y (ferromagnetic in r²SCAN, unlike the real metal; the moments lower that metal by about 40 meV per Y atom), fcc Rh and fcc Al.", "Our list of phases has no other structure of this formula, so none was compared."], "structure": {"cell": {"a": 6.101, "b": 3.761, "c": 8.61, "beta": 108.67}, "sites": [["Y", "2e", 0.1934, 0.25, 0.4049], ["Y", "2e", 0.7336, 0.25, 0.9466], ["Rh", "2e", 0.1198, 0.25, 0.791], ["Al", "2e", 0.6477, 0.25, 0.2854]], "relaxed_in": "r²SCAN", "before_relaxation": {"source": "a calculated one from the Alexandria database", "space_group": "P2_1/m", "cell": {"a": 6.079, "b": 3.791, "c": 8.57, "beta": 107.84}, "sites": [["Y", "2e", 0.1948, 0.25, 0.4073], ["Y", "2e", 0.7333, 0.25, 0.9433], ["Rh", "2e", 0.1206, 0.25, 0.7915], ["Al", "2e", 0.6452, 0.25, 0.2855]]}}, "values": {"formation_energy_eV_per_atom": -0.674, "energy_above_hull_meV_per_atom": 70, "cohesive_energy_eV_per_atom": 4.99, "band_gap_eV": 0.0, "states_at_fermi_level_per_eV_per_atom": 0.8, "unenhanced_sommerfeld_coefficient_mJ_per_K2_per_mol_of_atoms": 1.88, "density_g_per_cm3": 5.46, "volume_Å3_per_atom": 23.4, "magnetic_order": "none", "dimensions_of_bonding": 3, "is_polar": false, "nearest_neighbours_Å": {"Rh–Al": 2.57, "Y–Rh": 2.82}, "neighbours": {"Y1": "3 Rh (2 at 2.82 and 1 at 3.49 Å), 4 Al (3 at 3.15 and 1 at 3.25 Å) and 6 Y (2 at 3.71, 2 at 3.76 and 2 at 3.78 Å)", "Y2": "3 Rh (2 at 2.85 and 1 at 3.06 Å), 3 Al (1 at 3.12 and 2 at 3.16 Å) and 8 Y at 3.61 to 3.77 Å [1 more Rh at 3.55 Å]", "Rh": "2 Al at 2.57 Å (94° apart) and 7 Y (5 at 2.82 to 3.06 and 2 at 3.49 to 3.55 Å)", "Al": "2 Rh at 2.57 Å (94° apart) and 7 Y at 3.12 to 3.25 Å"}, "shortest_distances_of_other_pairs_Å": {"Rh–Rh": 3.76, "Al–Al": 3.76}, "lowest_mixture_of_other_formulas": [{"formula": "Y4RhAl", "space_group": "F-43m", "share_of_atoms": 0.5, "formation_energy_eV_per_atom": -0.531, "structure_is_from": "Alexandria"}, {"formula": "YRhAl", "space_group": "Pnma", "share_of_atoms": 0.5, "formation_energy_eV_per_atom": -0.956, "structure_is_by_analogy": true}], "energy_above_that_mixture_meV_per_atom": 70}, "notes_on_the_results": {"notes": ["No lower state came from starting with parallel or opposed spins."]}, "run_times": {"relaxation_and_ground_state": ["The learned potential PET-MAD, first guess at the structure, which DFT may not use (8 atoms): 11 s on 4 vCPUs (Intel Xeon).", "r²SCAN single point, 9 runs (8 atoms): from 9 s (168 k-points, light settings) to 28 s (168 k-points, spin-polarised, light settings) on 4 vCPUs (AMD EPYC), summing to 3.0 min.", "r²SCAN single point, 3 runs: from 11 s (8 atoms, 486 k-points) to 23 s (16 atoms, 84 k-points, spin-polarised, light settings) on 16 vCPUs (AMD EPYC), summing to 51 s.", "r²SCAN relaxation (8 atoms, 210 k-points, 6 steps): 11 s on 16 vCPUs (AMD EPYC).", "r²SCAN single point with band energies (8 atoms, 270 k-points, bands at 317 k-points): 13 s on 16 vCPUs (AMD EPYC).", "Together these used 33 vCPU-minutes."]}}